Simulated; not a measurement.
{"formula": "Y2C3", "space_group": "I-43d", "property": "surface energy and work function", "of": {"face": "(2 1 1)", "terminations": ["Y, with Y at 0.34 Å and C at 0.49 Å beneath it as cut", "Y, with C at 0.13 Å and C at 0.82 Å beneath it as cut"]}, "method": {"name": "r²SCAN on a slab", "program": "dft", "known_error": "In our r²SCAN tests, work functions were 0.2 eV too low on average and up to 0.7 (37 faces of 16 crystals), and five elements' mean surface energies within 21% of measurement; compounds' are untested."}, "notes": ["The surface stress is rough: in our test on one face of a metal, it went from 0.8 to 1.9 N/m with the mesh and the thickness.", "The cut breaks 31.2 Y–C (2.51 to 2.82 Å) and 16.8 Y–Y (3.40 to 3.57 Å) bonds per nm², for the two new faces together.", "The slab's two sides differ, so its energy and stress are their means, and any pair of numbers is in the order of the terminations.", "The slab is bare and stoichiometric. A learned potential (PET-OMat) chose its cut and starting positions, from which r²SCAN relaxed it, with its middle held. A reconstruction may have been missed, and no other thickness was tried."], "structure": {"cell": {"a": 8.243}, "sites": [["Y", "16c", 0.0501, 0.0501, 0.0501], ["C", "24d", 0.2944, 0, 0.25]], "relaxed_in": "r²SCAN", "starting_structure": "a calculated one from the Materials Project", "slab": {"atoms": 80, "thickness_A": 13.5, "surface_cell": {"a": 7.14, "b": 11.66, "gamma": 90.0}}}, "values": {"mean_surface_energy_J_per_m2": 1.31, "work_function_eV": [2.75, 1.96], "mean_tensile_surface_stress_averaged_over_directions_N_per_m": -0.1, "outer_atoms_move_out_from_slab_middle_A": [{"Y": -0.22}, {"Y": -0.16}]}, "ground_state": {"method": "r²SCAN", "program": "dft", "energy_above_hull_meV_per_atom": 70, "magnetic_order": "none"}, "notes_on_the_results": {"notes": ["Another cut of this face gives 1.21 J/m², as the mean of its two sides."]}, "run_times": {"this_property": ["The learned potential PET-OMat, screening and relaxations of candidate slabs, 4 runs: from 1.9 min (at most 112 atoms, 1 face) to 8.1 min (at most 112 atoms, 6 faces) on 16 vCPUs, summing to 19 min.", "r²SCAN relaxation in a fixed cell, 6 runs (cell with vacuum): from 10 min (40 atoms, 36 k-points, 8 steps) to 65 min (80 atoms, 24 k-points, 15 steps) on 16 vCPUs, summing to 2.6 h.", "r²SCAN single point, 10 runs: from 38 s (20 atoms, 768 k-points) to 12 min (80 atoms, 32 k-points, cell with vacuum) on 16 vCPUs, summing to 39 min.", "Together these used 57 vCPU-hours.", "These runs were for 6 cuts of its faces together."]}}